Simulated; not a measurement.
{"formula": "CuAu7Al2", "space_group": "I4/mmm", "property": "relaxed structure and formation energy", "method": {"name": "r²SCAN", "program": "dft", "known_error": "On alloys and other crystals with few anions or none in our tests, it missed measured formation enthalpies by 0.05 eV per atom and volumes by 1.5% on average. Its competing phases and elements may have used any of our builds. Put on one zero, their energies agreed within 0.13 meV per atom in nine of ten, but about one magnetic run in fifty ended in another state."}, "notes": ["The values with spin–orbit coupling rest on a further run, with no atom moved. All the others leave it out.", "The hull is built from a list of measured and predicted phases of these elements, in the same method. Most of those were relaxed by a learned potential and then loosely by DFT, which in a few left the potential's cell as it was.", "In our tests the cohesive energies of 22 transition metals missed by 0.4 eV per atom on average, and a compound carries its elements' errors in proportion.", "The states at the Fermi level are averaged over about 0.1 eV.", "A label such as Au1 counts that element's sites, in the structure's order.", "The formation energy is relative to fcc Cu, fcc Au and fcc Al.", "Our list of phases has no other structure of this formula, so none was compared."], "values": {"formation_energy_eV_per_atom": -0.182, "energy_above_hull_meV_per_atom": 36, "cohesive_energy_eV_per_atom": 3.69, "band_gap_eV": 0.0, "states_at_fermi_level_per_eV_per_atom": 0.31, "unenhanced_sommerfeld_coefficient_mJ_per_K2_per_mol_of_atoms": 0.73, "density_g_per_cm3": 14.19, "volume_Å3_per_atom": 17.51, "magnetic_order": "none", "formation_energy_with_spin_orbit_eV_per_atom": -0.192, "band_gap_with_spin_orbit_eV": 0.0, "states_at_fermi_level_with_spin_orbit_per_eV_per_atom": 0.32, "dimensions_of_bonding": 3, "is_polar": false, "nearest_neighbours_Å": {"Au–Al": 2.59, "Au–Au": 2.83, "Cu–Au": 2.83}, "neighbours": {"Cu": "12 Au (8 at 2.83 and 4 at 2.97 Å) [cuboctahedron]", "Au1": "8 Au at 2.83 Å and 4 Cu at 2.97 Å [cuboctahedron]", "Au2": "4 Al at 2.61 Å and 6 Au (4 at 2.97 and 2 at 3.06 Å)", "Au3": "2 Al at 2.59 Å, 2 Cu at 2.83 Å and 7 Au (2 at 2.83, 4 at 2.97 and 1 at 3.06 Å)", "Al": "8 Au (4 at 2.59 and 4 at 2.61 Å) [cube]"}, "lowest_mixture_of_other_formulas": [{"formula": "Au8Al3", "space_group": "R-3c", "share_of_atoms": 0.55, "formation_energy_eV_per_atom": -0.274, "structure_is_from": "the Materials Project"}, {"formula": "Cu2Au6Al", "space_group": "Fmmm", "share_of_atoms": 0.45, "formation_energy_eV_per_atom": -0.151, "structure_is_by_analogy": true}], "energy_above_that_mixture_meV_per_atom": 36}, "structure": {"cell": {"a": 4.2, "c": 19.859}, "sites": [["Cu", "2a", 0, 0, 0], ["Au", "2b", 0, 0, 0.5], ["Au", "4d", 0, 0.5, 0.25], ["Au", "8g", 0, 0.5, 0.0958], ["Al", "4e", 0, 0, 0.3278]], "relaxed_in": "r²SCAN", "before_relaxation": {"source": "a calculated one from the Alexandria database", "space_group": "I4/mmm", "cell": {"a": 4.264, "c": 19.961}, "sites": [["Cu", "2a", 0, 0, 0], ["Au", "2b", 0, 0, 0.5], ["Au", "4d", 0, 0.5, 0.25], ["Au", "8g", 0, 0.5, 0.0961], ["Al", "4e", 0, 0, 0.3281]]}}, "notes_on_the_results": {"notes": ["DFT reaches this structure both by itself and after a learned potential has taken the relaxation's first steps. No distortion of lower symmetry was looked for, except any that an order of spins or orbitals brings, so the crystal may be unstable against one.", "No lower state came from starting with parallel spins."]}, "run_times": {"relaxation_and_ground_state": ["The learned potential PET-MAD, first guess at the structure, which DFT may not use (10 atoms): 16 s on 4 vCPUs (AMD EPYC).", "r²SCAN single point, 6 runs (10 atoms): from 8 s (243 k-points, light settings) to 18 s (576 k-points) on 4 vCPUs (AMD EPYC), summing to 73 s.", "r²SCAN relaxation, 2 runs (10 atoms, 243 k-points): 6 s (2 steps) and 13 s (9 steps) on 16 vCPUs (AMD EPYC).", "r²SCAN relaxation (10 atoms, 100 k-points, 5 steps): 14 s on 4 vCPUs (AMD EPYC).", "r²SCAN single point with band energies (10 atoms, 256 k-points, bands at 119 k-points): 12 s on 16 vCPUs (AMD EPYC).", "r²SCAN single point with density of states (10 atoms, 147 k-points, 1,176-point k-mesh for the density of states): 19 s on 4 vCPUs (AMD EPYC).", "r²SCAN+SOC single point with density of states (10 atoms, 147 k-points, 1,176-point k-mesh for the density of states): 26 s on 16 vCPUs (AMD EPYC).", "Together these used 23 vCPU-minutes."]}}